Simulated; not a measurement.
{"material": "TiN(001) on TiSi₂(010) (C54 structure)", "family": "metal films on silicides and a germanide", "design": {"metal": "TiN(001)", "substrate": "TiSi2(010)"}, "interface": "TiN(001) on TiSi₂(010) (C54 structure)", "metal_structure": "rock salt", "model": "A clean film on a clean face, at 0 K. It is strained to a common cell with at least six of its atoms to a layer, and never to a smaller one or a multiple of that, even where the two lattices match, so it usually meets the face at many different sites. The work of adhesion is the work to part them, or twice the metal's surface energy if that is less. The contact angle follows from it by the Young–Dupré equation.", "method": "r²SCAN+rVV10 with PAW at 450 eV, in the DFT code. The learned potential PET-MAD searched for the face's reconstruction and the film's placing, and DFT relaxed the lowest that it found, with the ceramic's lower half held and the film's outer layers rigid. There is no dipole correction. Each material's crystal and surface energy, and an insulator's band edges, were calculated once beforehand, and aren't among this design's timed runs.", "check_against_measurements": {"summary": "No measurement of wetting was found for these crystals, so the values are unchecked. On insulating oxides and halides, the same method's changes were 0.73 J/m² off, against 0.84 for predicting none.", "properties": {}}, "warnings": ["The film is perfectly ordered, and none of its elements is let gather at a face. Its contact angle is only formal."], "caution": "Some of these results are doubtful; see the notes after them.", "work_of_adhesion_J_per_m2": 1.63, "work_to_part_J_per_m2": 1.63, "work_to_part_before_sides_relax_J_per_m2": 2.54, "work_to_part_by_PET_MAD_J_per_m2": 1.09, "given_back_as_sides_relax_J_per_m2": {"film": 0.42, "ceramic": 0.48}, "contact_angle_degrees": 95, "metal_surface_energy_J_per_m2": 1.78, "ceramic_surface_energy_mean_of_both_faces_J_per_m2": 2.17, "first_layer_above_highest_ceramic_atom_angstrom": 1.77, "first_layer_to_nearest_ceramic_atom": {"N–Si": {"least_angstrom": 1.83, "mean_angstrom": 2.82, "film_atoms": 9, "film_atoms_near_the_least": 2, "near_means_within_angstrom": 0.35}, "N–Ti": {"least_angstrom": 2.16, "mean_angstrom": 3.03, "film_atoms": 9, "film_atoms_near_the_least": 3, "near_means_within_angstrom": 0.35}, "Ti–Si": {"least_angstrom": 2.55, "mean_angstrom": 2.76, "film_atoms": 9, "film_atoms_near_the_least": 7, "near_means_within_angstrom": 0.35}, "Ti–Ti": {"least_angstrom": 2.8, "mean_angstrom": 3.05, "film_atoms": 9, "film_atoms_near_the_least": 6, "near_means_within_angstrom": 0.35}}, "in_the_top_angstrom_of_a_cell_of_the_bare_face": "1 Si and 1 Ti", "area_angstrom2": 81.2, "film_principal_strains": [0.0645, -0.0501], "angle_as_laid_between_film_shortest_in_plane_bond_and_face_shortest_repeat_degrees": 41.7, "k_mesh": [3, 3, 1], "crystals": ["TiSi₂ is indexed in Fddd, with a = 4.771 Å, b = 8.210 Å, c = 8.514 Å, as DFT relaxed it. It started from the Crystallography Open Database's entry 1532210, which PET-MAD relaxed first."], "structure_relaxed_by_PET_MAD": {"cell_angstrom": [[0.0, 8.514, 0.0], [-9.541, 0.0, 0.0], [0.0, 0.0, 26.662]], "elements": ["Si", "Si", "Si", "Si", "Ti", "Ti", "Ti", "Ti", "Si", "Si", "Si", "Si", "Si", "Si", "Si", "Si", "Ti", "Ti", "Ti", "Ti", "Si", "Si", "Si", "Si", "Si", "Si", "Si", "Si", "Ti", "Ti", "Ti", "Ti", "Si", "Si", "Si", "Si", "Si", "Si", "Si", "Si", "Ti", "Ti", "Ti", "Ti", "Si", "Si", "Si", "Si", "Ti", "Ti", "Ti", "Ti", "Ti", "Ti", "Ti", "Ti", "Ti", "N", "N", "N", "N", "N", "N", "N", "N", "N", "Ti", "Ti", "Ti", "Ti", "Ti", "Ti", "Ti", "Ti", "Ti", "N", "N", "N", "N", "N", "N", "N", "N", "N", "Ti", "Ti", "Ti", "Ti", "Ti", "Ti", "Ti", "Ti", "Ti", "N", "N", "N", "N", "N", "N", "N", "N", "N", "Ti", "Ti", "Ti", "Ti", "Ti", "Ti", "Ti", "Ti", "Ti", "N", "N", "N", "N", "N", "N", "N", "N", "N"], "positions_angstrom": [[-2.183, 8.292, 5.5], [-4.568, 4.036, 5.5], [-6.954, 8.292, 5.5], [-9.339, 4.036, 5.5], [-6.001, 2.076, 6.058], [-8.386, 6.332, 6.058], [-1.23, 2.076, 6.058], [-3.615, 6.332, 6.058], [-4.711, 0.004, 6.697], [-7.096, 4.261, 6.697], [-9.482, 0.004, 6.697], [-2.326, 4.261, 6.697], [-3.618, 2.168, 7.199], [-6.004, 6.425, 7.199], [-8.389, 2.168, 7.199], [-1.233, 6.425, 7.199], [-2.413, 0.022, 8.166], [-4.798, 4.279, 8.166], [-7.184, 0.022, 8.166], [-0.028, 4.279, 8.166], [-5.963, 2.128, 8.786], [-8.349, 6.386, 8.786], [-1.193, 2.128, 8.786], [-3.578, 6.386, 8.786], [-4.777, 0.031, 9.332], [-7.184, 4.264, 9.361], [-0.018, 0.003, 9.319], [-2.406, 4.239, 9.292], [-3.592, 2.142, 10.16], [-6.014, 6.434, 10.048], [-8.368, 2.128, 10.031], [-1.166, 6.378, 10.043], [-2.303, 0.063, 10.878], [-4.968, 4.149, 10.846], [-7.087, 0.08, 10.994], [0.011, 4.242, 10.829], [-5.814, 2.066, 11.871], [-8.334, 6.504, 11.455], [-1.182, 2.121, 11.424], [-3.384, 6.507, 11.202], [-4.359, 8.385, 12.533], [-7.284, 4.385, 12.377], [-0.238, 8.322, 12.461], [-2.496, 4.27, 11.965], [-3.468, 2.23, 13.051], [-5.23, 5.945, 12.388], [-8.359, 1.993, 12.528], [-0.438, 5.18, 13.067], [-8.499, 9.429, 14.898], [-5.49, 9.462, 14.902], [-11.668, 9.426, 14.844], [-8.443, 6.587, 14.76], [-5.407, 6.588, 14.85], [-11.818, 6.575, 14.784], [-8.544, 12.176, 14.888], [-5.341, 12.301, 14.877], [-11.671, 12.243, 14.826], [-6.936, 10.836, 14.968], [-3.795, 10.861, 14.901], [-10.131, 10.852, 14.948], [-6.957, 8.002, 14.857], [-3.84, 8.026, 14.69], [-10.093, 8.043, 14.63], [-6.975, 5.103, 14.731], [-3.767, 5.166, 14.871], [-10.103, 5.17, 14.9], [-10.142, 10.832, 16.975], [-6.959, 10.837, 16.992], [-3.765, 10.838, 16.943], [-10.132, 7.995, 16.857], [-6.965, 7.978, 16.957], [-3.78, 8.005, 16.872], [-10.133, 5.186, 16.934], [-6.963, 5.17, 16.915], [-3.764, 5.182, 16.94], [-8.548, 9.41, 16.96], [-5.362, 9.417, 16.938], [-11.724, 9.413, 16.907], [-8.543, 6.578, 16.887], [-5.363, 6.583, 16.93], [-11.726, 6.594, 16.864], [-8.544, 12.264, 16.956], [-5.357, 12.267, 16.924], [-11.722, 12.266, 16.934], [-8.543, 9.423, 19.05], [-5.363, 9.423, 19.05], [-11.724, 9.423, 19.05], [-8.543, 6.585, 19.05], [-5.363, 6.585, 19.05], [-11.724, 6.585, 19.05], [-8.543, 12.261, 19.05], [-5.363, 12.261, 19.05], [-11.724, 12.261, 19.05], [-6.953, 10.842, 19.05], [-3.773, 10.842, 19.05], [-10.134, 10.842, 19.05], [-6.953, 8.004, 19.05], [-3.773, 8.004, 19.05], [-10.134, 8.004, 19.05], [-6.953, 5.166, 19.05], [-3.773, 5.166, 19.05], [-10.134, 5.166, 19.05], [-10.134, 10.842, 21.162], [-6.953, 10.842, 21.162], [-3.773, 10.842, 21.162], [-10.134, 8.004, 21.162], [-6.953, 8.004, 21.162], [-3.773, 8.004, 21.162], [-10.134, 5.166, 21.162], [-6.953, 5.166, 21.162], [-3.773, 5.166, 21.162], [-8.543, 9.423, 21.162], [-5.363, 9.423, 21.162], [-11.724, 9.423, 21.162], [-8.543, 6.585, 21.162], [-5.363, 6.585, 21.162], [-11.724, 6.585, 21.162], [-8.543, 12.261, 21.162], [-5.363, 12.261, 21.162], [-11.724, 12.261, 21.162]]}, "structure_relaxed_by_DFT": {"cell_angstrom": [[0.0, 8.514, 0.0], [-9.541, 0.0, 0.0], [0.0, 0.0, 26.662]], "elements": ["Si", "Si", "Si", "Si", "Ti", "Ti", "Ti", "Ti", "Si", "Si", "Si", "Si", "Si", "Si", "Si", "Si", "Ti", "Ti", "Ti", "Ti", "Si", "Si", "Si", "Si", "Si", "Si", "Si", "Si", "Ti", "Ti", "Ti", "Ti", "Si", "Si", "Si", "Si", "Si", "Si", "Si", "Si", "Ti", "Ti", "Ti", "Ti", "Si", "Si", "Si", "Si", "Ti", "Ti", "Ti", "Ti", "Ti", "Ti", "Ti", "Ti", "Ti", "N", "N", "N", "N", "N", "N", "N", "N", "N", "Ti", "Ti", "Ti", "Ti", "Ti", "Ti", "Ti", "Ti", "Ti", "N", "N", "N", "N", "N", "N", "N", "N", "N", "Ti", "Ti", "Ti", "Ti", "Ti", "Ti", "Ti", "Ti", "Ti", "N", "N", "N", "N", "N", "N", "N", "N", "N", "Ti", "Ti", "Ti", "Ti", "Ti", "Ti", "Ti", "Ti", "Ti", "N", "N", "N", "N", "N", "N", "N", "N", "N"], "positions_angstrom": [[-2.183, 8.292, 5.5], [-4.568, 4.036, 5.5], [-6.954, 8.292, 5.5], [-9.339, 4.036, 5.5], [-6.001, 2.076, 6.058], [-8.386, 6.332, 6.058], [-1.23, 2.076, 6.058], [-3.615, 6.332, 6.058], [-4.711, 0.004, 6.697], [-7.096, 4.261, 6.697], [-9.482, 0.004, 6.697], [-2.326, 4.261, 6.697], [-3.618, 2.168, 7.199], [-6.004, 6.425, 7.199], [-8.389, 2.168, 7.199], [-1.233, 6.425, 7.199], [-2.413, 0.022, 8.166], [-4.798, 4.279, 8.166], [-7.184, 0.022, 8.166], [-0.028, 4.279, 8.166], [-5.963, 2.128, 8.786], [-8.349, 6.386, 8.786], [-1.193, 2.128, 8.786], [-3.578, 6.386, 8.786], [-4.78, 0.019, 9.374], [-7.181, 4.266, 9.344], [-0.021, -0.006, 9.363], [-2.392, 4.229, 9.281], [-3.591, 2.136, 10.113], [-5.988, 6.421, 10.121], [-8.364, 2.126, 9.99], [-1.164, 6.353, 10.052], [-2.274, 0.099, 10.861], [-5.057, 4.057, 10.776], [-7.137, 0.071, 11.044], [-0.021, 4.188, 10.818], [-5.893, 2.065, 11.917], [-8.344, 6.472, 11.492], [-1.199, 2.111, 11.562], [-3.311, 6.571, 11.236], [-4.465, 8.359, 12.468], [-7.252, 4.394, 12.446], [-0.213, 8.368, 12.452], [-2.527, 4.268, 11.912], [-3.511, 2.215, 12.943], [-4.974, 5.685, 12.444], [-8.372, 2.04, 12.537], [-0.493, 5.224, 12.994], [-8.523, 9.404, 14.842], [-5.503, 9.417, 14.841], [-11.688, 9.423, 14.737], [-8.462, 6.596, 14.721], [-5.47, 6.556, 14.789], [-11.886, 6.586, 14.707], [-8.569, 12.131, 14.824], [-5.356, 12.278, 14.745], [-11.721, 12.238, 14.71], [-6.941, 10.811, 14.907], [-3.817, 10.831, 14.827], [-10.185, 10.839, 14.881], [-6.973, 7.984, 14.787], [-3.877, 8.008, 14.625], [-10.12, 8.025, 14.549], [-7.034, 5.08, 14.654], [-3.781, 5.162, 14.834], [-10.124, 5.171, 14.817], [-10.178, 10.824, 16.891], [-6.969, 10.837, 16.898], [-3.768, 10.835, 16.848], [-10.157, 7.976, 16.764], [-6.987, 7.967, 16.909], [-3.812, 7.989, 16.788], [-10.164, 5.164, 16.846], [-6.99, 5.149, 16.816], [-3.779, 5.16, 16.865], [-8.575, 9.397, 16.885], [-5.386, 9.405, 16.864], [-11.751, 9.394, 16.822], [-8.57, 6.567, 16.822], [-5.383, 6.57, 16.849], [-11.755, 6.581, 16.787], [-8.567, 12.249, 16.872], [-5.384, 12.256, 16.834], [-11.744, 12.255, 16.847], [-8.566, 9.409, 18.967], [-5.386, 9.409, 18.967], [-11.746, 9.409, 18.967], [-8.566, 6.572, 18.967], [-5.386, 6.572, 18.967], [-11.746, 6.572, 18.967], [-8.566, 12.247, 18.967], [-5.386, 12.247, 18.967], [-11.746, 12.247, 18.967], [-6.976, 10.828, 18.967], [-3.795, 10.828, 18.967], [-10.156, 10.828, 18.967], [-6.976, 7.99, 18.967], [-3.795, 7.99, 18.967], [-10.156, 7.99, 18.967], [-6.976, 5.152, 18.967], [-3.795, 5.152, 18.967], [-10.156, 5.152, 18.967], [-10.156, 10.828, 21.08], [-6.976, 10.828, 21.08], [-3.795, 10.828, 21.08], [-10.156, 7.99, 21.08], [-6.976, 7.99, 21.08], [-3.795, 7.99, 21.08], [-10.156, 5.152, 21.08], [-6.976, 5.152, 21.08], [-3.795, 5.152, 21.08], [-8.566, 9.409, 21.08], [-5.386, 9.409, 21.08], [-11.746, 9.409, 21.08], [-8.566, 6.572, 21.08], [-5.386, 6.572, 21.08], [-11.746, 6.572, 21.08], [-8.566, 12.247, 21.08], [-5.386, 12.247, 21.08], [-11.746, 12.247, 21.08]]}, "notes_on_the_results": {"warnings": ["The ceramic's top, from which the height is taken, is at its highest Si, and 0.22 Å above the bare face's. Of the atoms in its outer 1 Å, 3 of 5 Si have risen by 0.22 to 0.35 Å, 3 of 4 Ti have risen by 0.30 to 0.34 Å, 2 of 5 Si have sunk by 0.16 to 0.33 Å and 1 of 4 Ti has sunk by 0.24 Å."]}, "run_times": ["search of a film's placings with PET-MAD (120 atoms): 110 s on 16 vCPUs (AMD EPYC).", "r²SCAN+rVV10 relaxation of a slab, 5 runs (48 to 120 atoms): 43 to 247 s each on 16 vCPUs (AMD EPYC)."]}